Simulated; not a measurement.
{"formula": "Zn3Te2Se", "space_group": "Cc", "property": "point defect", "of": {"defect": "Se on Zn's site", "site": ["Zn", "4a", 0.0268, 0.4165, 0.0199]}, "method": {"name": "HSE06 supercell at one k-point, with the atoms held where r²SCAN+rVV10 left them after a search in PBEsol, and corrected for its size", "program": "VASP 6.6.1, with our DFT code for the band gap and the permittivities, and pydefect 0.10.1 for the correction", "known_error": "This sort of defect wasn't checked systematically, but donors' levels deeper than 0.1 eV were 0.3 eV from measured ones on average, and anion vacancies' 0.5 eV."}, "notes": ["Charges from +4 to −2 were calculated, in a supercell of 48 atoms whose images lie 11.1 Å apart. There, at one mean-value k-point, away from Γ, VASP relaxed 28 defect structures with PBEsol, and then, with r²SCAN+rVV10, the best at each charge that the defect held. A relaxation stops, often at its first step in the second functional, once it is predicted to gain under 4 meV more in the first or 8 meV in the second, and that gain is counted. One that runs out of steps may have up to 50 meV left. The size correction (after Kumagai and Oba) uses a static permittivity of 10.1 to 10.2 by axis. Of three sites it is on the one that is lowest at a charge of +4, by 0.00 and 0.29 eV in PBEsol. Its other charges were started only there, and on another site its levels may differ.", "Only the nearest neighbours are listed, so longer bonds may be left out.", "The remaining notes are on the crystal's structure and ground state.", "The gap in r²SCAN+rVV10 is typically 20 to 30% too narrow, by our tests.", "With spin–orbit coupling a gap in r²SCAN+rVV10 is usually too narrow, so it needn't be nearer the real one than the gap without."], "caution": "Some of these results are doubtful; see the notes after them.", "values": {"host_band_gap_eV": 2.23, "stable_charges": [2, 1, 0, -2], "further_charges_may_be_stable": true, "transition_levels": [{"charges": "+2/+1", "above_valence_band_eV": 0.04, "below_conduction_band_eV": 2.19}, {"charges": "+1/0", "above_valence_band_eV": 0.35, "below_conduction_band_eV": 1.88}, {"charges": "0/-2", "above_valence_band_eV": 1.38, "below_conduction_band_eV": 0.85}]}, "structure": {"cell": {"a": 7.269, "b": 12.589, "c": 7.265, "beta": 109.43}, "sites": [["Zn", "4a", 0, 0.0751, 0], ["Zn", "4a", 0.0044, 0.2396, 0.5187], ["Zn", "4a", 0.0268, 0.4165, 0.0199], ["Te", "4a", 0.3847, 0.0846, 0.1374], ["Te", "4a", 0.3854, 0.253, 0.6371], ["Se", "4a", 0.3853, 0.42, 0.1382]], "relaxed_in": "r²SCAN+rVV10", "starting_structure": "a calculated one from the Alexandria database"}, "ground_state": {"method": "r²SCAN+rVV10", "program": "our DFT code", "energy_above_hull_meV_per_atom": 13, "magnetic_order": "none"}, "notes_on_the_results": {"notes": ["VASP then ran HSE06 on five of the defect's structures and on the perfect cell, with the atoms held. Those are the states that were stable in r²SCAN or might become so, and the hybrid hasn't tested any other charge. The valence-band top is the perfect cell's highest level, moved by r²SCAN's step from its k-point to the true top, and the gap of 2.2 eV is HSE06's by our DFT code. These values leave out spin–orbit coupling, which narrows the ground state's gap by 0.21 eV.", "As the Fermi level rises through the gap, the defect's charge goes from +2 to +1, then 0, then −2. (+2/+1) lies 0.04 eV above the valence-band top and 2.19 eV below the conduction-band bottom. (+1/0) lies 0.35 eV above the valence-band top and 1.88 eV below the conduction-band bottom. (0/−2) lies 1.38 eV above the valence-band top and 0.85 eV below the conduction-band bottom. It takes more than one electron at once, but there the charge −1 lies 0.07 eV higher, so near that a negative U isn't shown.", "Counting from the valence-band top, the study from r²SCAN+rVV10's energies, in the same gap, has (+2/+1) at 0.02 eV; (+1/0) at 0.40 eV; (0/−2) at 1.33 eV.", "At a charge of +2, it has 1 Se at 2.69 Å and 3 Te at 2.77 Å, where Zn had 1 Se at 2.46 Å and 3 Te at 2.62 Å. At a charge of +1, with one unpaired electron and 84% of the atoms' spin on one Te and one Se, it has 1 Se at 2.66 Å and 3 Te at 2.72 to 3.19 Å, where Zn had 1 Se at 2.46 Å and 3 Te at 2.62 Å, and lies 0.5 Å off the site. At a charge of 0, it has 1 Se at 2.66 Å and 2 Te at 2.70 Å, where Zn had 1 Se at 2.46 Å and 3 Te at 2.62 Å (of which 1 Te is now 3.50 Å away), and lies 0.9 Å off the site. At a charge of −2, it has 1 Se at 2.45 Å, 2 Zn at 2.47 to 2.54 Å and 1 Te at 3.10 Å, where Zn had 1 Se at 2.46 Å and 3 Te at 2.62 Å (of which 2 Te are now 3.65 to 3.72 Å away), and lies 1.8 Å off the site, and one Se atom has moved 1.3 Å away from the defect's site.", "That near the valence-band top, and at so high a charge, (+2/+1) may not lie in the gap at all, given the error of the correction for the cell's size."]}, "run_times": {"this_property": ["Our DFT code, r²SCAN single point, 2 runs (12 atoms): 22 s (5×5×5 k-mesh) and 29 s (36 k-points) on 4 vCPUs.", "Our DFT code, r²SCAN single point with band energies, 2 runs (12 atoms, 36 k-points): 11 s (bands at 83 k-points) and 11 s (bands at 19 k-points) on 16 vCPUs (AMD EPYC).", "Our DFT code, r²SCAN single point with band energies (12 atoms, 4×4×4 k-mesh, bands at 4 k-points): 25 s on 4 vCPUs (AMD EPYC).", "Our DFT code, HSE06 single point with band energies (12 atoms, 36 k-points, bands at 2 k-points): 2.5 min on 16 vCPUs (AMD EPYC).", "Our DFT code, r²SCAN DFPT Γ-point phonons, permittivity and Born charges with their ground state (12 atoms, 60 k-points, 5×5×5 k-mesh for the density and further k-points of its own for the field's response): 3.7 min on 16 vCPUs (AMD EPYC).", "pydefect, finite-size charge corrections, 30 runs: 1 to 3 s each on 4 vCPUs (AMD EPYC), summing to 67 s.", "Its runs, timed or not, include those on the perfect crystal, and the semilocal search for the defect's structures."]}}